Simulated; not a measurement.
{"formula": "SrInGaF6", "space_group": "P312", "property": "dielectric response", "method": {"name": "r²SCAN perturbation theory, at 0 K", "program": "dft", "known_error": "In our tests against measurements, in r²SCAN, electronic permittivities of main-group and closed-shell compounds were typically 4% too high (65 crystals)."}, "notes": ["The indices and the reflectance, at normal incidence, hold well below the gap and above the vibrations, and the polarisability is by Clausius and Mossotti's relation. A single permittivity is a mean over directions, and the single index and the reflectance follow from the mean electronic permittivity. The principal indices are listed lowest first, and the birefringence is their spread.", "Tensors have x along a and y in the plane of a and b, and a Born tensor is that of the atom at its site's listed position, with a row for each direction of the field.", "The listed frequencies are harmonic, at Γ and transverse, with each degenerate set given once, and a negative one is imaginary. Stability away from Γ wasn't calculated.", "The remaining notes are on the crystal's structure and ground state.", "The gap of a halide in r²SCAN is typically 25 to 35% too narrow, by our tests."], "caution": "Some of these results are doubtful; see the notes after them.", "structure": {"cell": {"a": 5.924, "c": 5.395}, "sites": [["Sr", "1a", 0, 0, 0], ["In", "1d", "1/3", "2/3", 0.5], ["Ga", "1e", "2/3", "1/3", 0], ["F", "6l", 0.3961, 0.0721, 0.8014]], "relaxed_in": "r²SCAN", "starting_structure": "a calculated one from the Alexandria database"}, "values": {"static_permittivity": null, "electronic_permittivity": 2.43, "ionic_permittivity": null, "refractive_index": 1.56, "principal_refractive_indices": [1.547, 1.564, 1.564], "birefringence": 0.017, "reflectance_below_the_gap": 0.048, "electronic_polarisability_Å3_per_formula_unit": 12.6, "static_permittivity_tensor": null, "electronic_permittivity_tensor": [[2.45, 0, 0], [0, 2.45, 0], [0, 0, 2.39]], "born_charges_e": [{"site": "Sr", "mean": 2.47, "tensor": [[2.69, 0, 0], [0, 2.69, 0], [0, 0, 2.03]]}, {"site": "In", "mean": 1.7, "tensor": [[1.64, 0, 0], [0, 1.64, 0], [0, 0, 1.82]]}, {"site": "Ga", "mean": 3.15, "tensor": [[3.2, 0, 0], [0, 3.2, 0], [0, 0, 3.04]]}, {"site": "F", "mean": -1.22, "tensor": [[-1.12, -0.02, 0.16], [-0.1, -1.39, -0.52], [0.1, -0.52, -1.15]]}], "infrared_active_frequencies_cm-1": [-39, 50, 57, 101, 138, 185, 223, 273, 309, 315, 330, 423, 450], "permittivity_that_each_adds": null, "other_optical_frequencies_cm-1": [198, 348, 503], "highest_polar_longitudinal_frequency_cm-1": 505}, "ground_state": {"method": "r²SCAN", "program": "dft", "energy_above_hull_meV_per_atom": 114, "magnetic_order": "none"}, "notes_on_the_results": {"notes": ["The static permittivity is too unsure to count as a result. A vibration at Γ is imaginary, at 39i cm⁻¹, so in r²SCAN the crystal would distort, unless zero-point motion or heat holds it. The ions' response holds only at a minimum. Moving the atoms along the vibration at 39i cm⁻¹ would lower the space group to P3. From the electrons and the real vibrations alone, the static permittivity would be 12.8 in the plane of a and b and 10.1 along c, with a mean of 11.9. That leaves out a polar vibration that came out imaginary or at zero, so a real crystal's value may be far higher for a field along that vibration's dipole.", "The lowest optical vibration's kinetic energy is 58% F, 26% Sr and 12% Ga, and the highest one's 100% F."]}, "run_times": {"this_property": ["r²SCAN DFPT Γ-point phonons, permittivity and Born charges with their ground state (9 atoms, 80 k-points, further k-points of its own for the field's response): 14 s on 16 vCPUs (AMD EPYC)."]}}